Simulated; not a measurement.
{"formula": "Rb2Mg3Cl8", "space_group": "C2/m", "property": "Bader charges", "method": {"name": "r²SCAN+rVV10, with Bader's analysis of the density", "program": "our DFT code", "known_error": "In our tests on over 100 crystals, our DFT code's and VASP's mean charges of an element differed by 0.01 e in the median, and by about 0.3 e at most, in perchlorates, where our DFT code's match a calculation with all the electrons."}, "notes": ["A Bader charge is not an oxidation state: in a salt it's usually smaller, and in an alloy it also counts how the atoms share the space.", "Our own script averages the atoms' charges, and gives any maximum of the density on a bond between two like atoms of a non-metal or metalloid to those atoms.", "The remaining notes are on the crystal's structure and ground state.", "The gap of a halide in r²SCAN+rVV10 is typically 25 to 35% too narrow, by our tests."], "values": {"mean_charges_e": {"Rb": 0.87, "Mg": 1.74, "Cl": -0.87}, "mean_basin_volumes_Å3": {"Rb": 27.7, "Mg": 5.5, "Cl": 32.8}}, "structure": {"cell": {"a": 15.525, "b": 7.48, "c": 6.45, "beta": 107.22}, "sites": [["Rb", "4i", 0.2624, 0, 0.83], ["Mg", "2a", 0, 0, 0], ["Mg", "4h", 0, 0.2609, 0.5], ["Cl", "4i", 0.0929, 0, 0.3965], ["Cl", "4i", 0.3981, 0, 0.5486], ["Cl", "8j", 0.0908, 0.2318, 0.8871]], "relaxed_in": "r²SCAN+rVV10", "starting_structure": "a calculated one from the Alexandria database"}, "ground_state": {"method": "r²SCAN+rVV10", "program": "our DFT code", "energy_above_hull_meV_per_atom": 37, "magnetic_order": "none"}, "notes_on_the_results": {"notes": ["The basins leave out 6% of the cell, where the density is under 0.001 electrons per bohr³."]}, "run_times": {"this_property": ["Our DFT code, r²SCAN+rVV10 single point with Bader charges (13 atoms, 120 k-points): 12 s on 16 vCPUs (Intel Xeon)."]}}